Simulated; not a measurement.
{"formula": "Ta4RhC2", "space_group": "Cmcm", "property": "orbital make-up of the electronic states", "method": {"name": "r²SCAN, with Löwdin's projections of the states", "program": "our DFT code", "known_error": "In our tests on 61 crystals, our DFT code and VASP agreed within 0.05 eV on a centre and 1 point on a share nine times in ten, but another choice of orbitals often changes a share by 10 to 60% of itself, and typically moves a centre by 0.1 eV, or by 0.3 for an early metal's d and 0.7 for a metal's p."}, "notes": ["Our DFT code projects the states on free atoms' orbitals, made orthogonal by Löwdin's method, and our own script averages over energy, so counts and shares are approximate.", "A shell's centre is the mean energy of the middle 80% of its filled states, over all its element's atoms, and its marks are the means around their 10% and 90% points. Its count includes its share of the bonds, so a formally empty shell has one too.", "Energies are from the Fermi level, and states are counted down to −12 eV, or −17 for Ta 5d and C 2p. A shell may have gaps between its marks, so its centre is a mean and needn't be a level. Weight in a distant band can pull a mark far out, and the centre too.", "Densities of states are of both spins, and are converged to about 5%, except beside narrow peaks and in dips. Those at the Fermi level are averaged over about 0.1 eV, so beside a steep edge they take in its tail.", "The rest of the states lies in shells that aren't named, such as most elements' outer s, or in no orbital, as between the atoms. Most metals' empty p shells aren't projected on, so their neighbours' counts and shares take in part of that weight.", "These states are calculated without spin–orbit coupling, which would split Ta 5d."], "structure": {"cell": {"a": 3.176, "b": 10.736, "c": 11.317}, "sites": [["Ta", "4a", 0, 0, 0], ["Ta", "4c", 0, 0.4176, 0.25], ["Ta", "8f", 0, 0.2646, 0.6068], ["Rh", "4c", 0, 0.1073, 0.25], ["C", "8f", 0, 0.3658, 0.0611]], "relaxed_in": "r²SCAN", "starting_structure": "a calculated one from the Alexandria database"}, "values": {"filled_shells": {"Ta 5d": {"electrons_per_atom": 3.8, "centre_eV": -3.48, "lower_mark_eV": -7.9, "upper_mark_eV": -0.8}, "Rh 4d": {"electrons_per_atom": 8.2, "centre_eV": -3.53, "lower_mark_eV": -4.9, "upper_mark_eV": -1.4}, "C 2p": {"electrons_per_atom": 3.3, "centre_eV": -4.85, "lower_mark_eV": -6.8, "upper_mark_eV": -2.6}}, "states_at_the_fermi_level_per_eV_per_atom": 0.46, "mean_states_per_eV_per_atom_in_ranges_from_the_fermi_level": {"−1.5 to 0 eV": 0.44, "−0.3 to 0 eV": 0.51, "0 to 0.3 eV": 0.45, "0 to 1.5 eV": 0.46}, "shares_at_the_fermi_level_percent": {"Ta 5d": 64, "Rh 4d": 21, "C 2p": 6, "the rest": 9}, "states_at_the_fermi_level_per_eV_per_atom_of_its_element": {"Ta 5d": 0.51, "Rh 4d": 0.68, "C 2p": 0.1}}, "ground_state": {"method": "r²SCAN", "program": "our DFT code", "energy_above_hull_meV_per_atom": 74, "magnetic_order": "none"}, "notes_on_the_results": {"notes": ["Within 1.5 eV of the Fermi level the density of states, per eV and atom and averaged over about 0.1 eV, is highest (0.67) at +1.45 eV. Within 1.5 eV of the Fermi level it is lowest (0.34) at −0.55 eV."]}, "run_times": {"this_property": ["Our DFT code, r²SCAN single point with density of states (14 atoms, 576 k-points, 2,904-point k-mesh for the density of states): 66 s on 16 vCPUs (AMD EPYC)."]}}